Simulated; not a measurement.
{"molecule": "Ti(iPr)(OMe)3", "what": "The cross section and rate for the ionisation of isopropyltrimethoxotitanium by electrons, with its polarisability, in the gas", "formula": "C6H16O3Ti", "ligands": {"iPr": "isopropyl", "OMe": "methoxo"}, "about": "Each species is calculated as one molecule in vacuum, in its lowest form found. Molecules are chosen to fill series, and some have never been made.", "series": ["The ions of M(iPr)(OMe)3, in the gas", "The ions of Ti(OMe)3X, in the gas"], "method": {"structure": "The lowest form found of the neutral, a singlet, from starts that the learned potential OrbMol-v2 proposed. It was relaxed in ωB97X-D3(BJ), in PySCF.", "cross_section": "The binary-encounter-Bethe (BEB) model of Kim and Rudd (Phys. Rev. A 50, 3954), a formula with no fitted constant, on the binding and kinetic energies of Hartree–Fock orbitals from PySCF 2.15.1. Those are in def2-TZVP. The level with the largest share (99%) of the orbital that ωB97X-D3(BJ)'s ion lacks is moved to ωB97M-V's vertical ionisation energy, as is any that lies above that, and the others keep Hartree–Fock's energies, which are often too deep. The rates depend strongly on those levels, so they're rougher than the peak. It's the total over all the ions that a collision gives, but leaves out excitation followed by autoionisation. Orbitals of like energies are listed together. Atoms beyond Ne have that basis uncontracted, and SBKJC core potentials, after Huo and Kim (Chem. Phys. Lett. 319, 576). Ionisation from those cores is left out.", "on_G₀W₀'s_levels": "The same sum, on ωB97X-D3(BJ)'s orbitals in that basis, with their binding energies from PySCF's G₀W₀ (density-fitted, by analytic continuation), and with no level moved. Each estimates a band of the photoelectron spectrum, without spin–orbit coupling, though beyond about 20 eV a real band often breaks up into satellites. Levels that DFT puts deeper than 40 eV only keep DFT's energies, and are marked so. A level's make-up is Löwdin's, in the free atoms' orbitals.", "dipole_and_polarisability": "ωB97M-V without its VV10 term, in PySCF, with all electrons in x2c-TZVPPall and diffuse functions. The polarisability is the electronic part alone, from the dipole in small static fields."}, "checks_against_measurements": ["On 1 measured peak cross section of a transition metal's compound, BEB on Hartree–Fock's levels is off by 0.30 Å² (2.0%), but that is too few to judge. BEB on G₀W₀'s levels is off by 9.7%.", "The rates, and the cross sections away from the peak, aren't checked.", "On 23 measured first photoelectron bands of transition metals' compounds (mostly closed shells), G₀W₀ is off by a mean of 0.25 eV (2.6%) and at most 0.7 eV, which passes the limit of 5% that was set beforehand. Their deeper levels aren't checked.", "On 16 measured polarisabilities (of hydrides, halides, three metallocenes and OsO4), ωB97M-V is off by a mean of 0.31 Å³ (3.6%), which passes the limit of 6% that was set beforehand, as do its trends. It had no case like this one, so this counts as unchecked."], "vertical_ionisation_energy_eV": {"ωB97M-V": 8.2, "PBE0-D3(BJ)": 7.98, "r²SCAN-D4": 7.76, "B2GP-PLYP-D3(BJ)": 8.0}, "Hartree–Fock_orbitals_[binding_eV,kinetic_eV,electrons]": [[9.6, 43.8, 2, "moved to the ionisation energy"], [12.0, 52.4, 6], [12.2, 50.1, 2], [12.5, 49.4, 4], [12.7, 33.1, 4], [14.2, 26.8, 2], [14.8, 28.0, 2], [15.7, 26.2, 2], [16.1, 28.0, 2], [16.4, 39.1, 2], [16.7, 41.8, 6], [16.8, 35.5, 4], [17.1, 44.7, 6], [20.8, 34.0, 2], [24.6, 44.1, 6], [24.9, 34.8, 2], [28.0, 34.8, 2], [35.6, 72.2, 6], [52.0, 65.8, 6], [82.3, 37.6, 2], [305.8, 436.0, 12], [558.8, 794.4, 6]], "BEB_cross_section_Å²": {"10 eV": 0.316, "12 eV": 0.663, "15 eV": 2.54, "20 eV": 7.29, "30 eV": 15.1, "50 eV": 22.1, "70 eV": 24.0, "100 eV": 23.9, "200 eV": 19.6, "500 eV": 11.8, "1000 eV": 7.23}, "its_peak": {"eV": 82, "Å²": 24.2}, "BEB_rate_coefficient_for_Maxwellian_electrons_m³_per_s": {"kT = 2 eV": {"value": 5.2e-16, "with_the_methods'_highest_and_lowest_ionisation_energies": [5.2e-16, 6.3e-16]}, "kT = 3 eV": {"value": 4e-15, "with_the_methods'_highest_and_lowest_ionisation_energies": [4e-15, 4.4e-15]}, "kT = 5 eV": {"value": 2.7e-14, "with_the_methods'_highest_and_lowest_ionisation_energies": [2.7e-14, 2.8e-14]}, "kT = 10 eV": {"value": 1.5e-13, "with_the_methods'_highest_and_lowest_ionisation_energies": [1.5e-13, 1.5e-13]}}, "on_G₀W₀'s_levels": {"G₀W₀_levels_[binding_eV,kinetic_eV,electrons,make-up]": [[8.4, 47.1, 2, "54% C 2p"], [10.3, 58.7, 2, "75% O 2p"], [10.6, 55.2, 6, "65% O 2p"], [11.1, 54.4, 4, "56% O 2p"], [11.8, 33.1, 4, "63% C 2p, 31% H 1s"], [13.3, 27.4, 2, "59% C 2p, 38% H 1s"], [13.7, 28.8, 2, "68% C 2p, 27% H 1s"], [14.4, 27.2, 2, "64% C 2p, 28% H 1s"], [14.9, 29.4, 2, "61% C 2p, 26% H 1s"], [15.1, 43.2, 4, "38% C 2p, 37% O 2p"], [15.2, 38.0, 4, "43% C 2p, 30% O 2p"], [15.4, 34.3, 4, "48% C 2p, 24% O 2p"], [15.4, 43.2, 2, "37% C 2p, 35% O 2p"], [15.5, 46.2, 4, "42% O 2p, 32% C 2p"], [18.4, 34.8, 2, "32% C 2s, 32% H 1s"], [21.8, 46.3, 6, "36% C 2s, 31% H 1s"], [21.9, 35.7, 2, "48% C 2s, 34% H 1s"], [24.0, 35.6, 2, "63% C 2s, 25% H 1s"], [30.0, 72.1, 6, "64% O 2s"], [44.4, 64.7, 6, "97% Ti 3p", "DFT's"], [69.6, 36.9, 2, "96% Ti 3s", "DFT's"], [279.8, 435.6, 12, "99% C 1s", "DFT's"], [522.6, 793.8, 6, "100% O 1s", "DFT's"]], "BEB_cross_section_Å²": {"10 eV": 0.247, "12 eV": 1.22, "15 eV": 3.84, "20 eV": 9.98, "30 eV": 18.8, "50 eV": 26.3, "70 eV": 28.1, "100 eV": 27.7, "200 eV": 22.4, "500 eV": 13.4, "1000 eV": 8.15}, "its_peak": {"eV": 78, "Å²": 28.2}, "BEB_rate_coefficient_for_Maxwellian_electrons_m³_per_s": {"kT = 2 eV": 7.1e-16, "kT = 3 eV": 5.6e-15, "kT = 5 eV": 3.6e-14, "kT = 10 eV": 1.9e-13}, "agreement": "Its first level, at 8.42 eV, is 3% above ωB97M-V's vertical ionisation energy. Its peak is 16% above that on Hartree–Fock's levels, and its rate at kT = 3 eV is 41% above theirs."}, "in_ωB97M-V": {"dipole_moment_D": 1.37, "mean_polarisability_Å³": 19.7}, "atoms_in_ωB97X-D3(BJ)_Å": "Ti 0.000 0.000 0.000; C -2.401 0.787 -1.528; C -2.017 -0.207 -0.431; C -2.312 -1.657 -0.815; H -1.854 0.578 -2.463; H -3.480 0.735 -1.768; H -2.177 1.827 -1.238; H -2.544 0.048 0.508; H -1.721 -1.963 -1.696; H -3.377 -1.803 -1.074; H -2.072 -2.355 0.003; C 1.432 0.155 -2.696; O 0.801 -0.368 -1.558; H 1.615 1.239 -2.589; H 0.801 -0.006 -3.587; H 2.400 -0.350 -2.862; C 0.465 2.586 1.581; O 0.191 1.698 0.531; H -0.386 3.273 1.727; H 1.361 3.187 1.350; H 0.642 2.043 2.527; C 0.853 -2.463 1.606; O 0.324 -1.205 1.283; H 1.421 -2.886 0.759; H 1.528 -2.381 2.475; H 0.039 -3.162 1.864", "run_times": ["ωB97X-D3(BJ) relaxations of a neutral species, with its vibrations, and its single points in four functionals and with spin–orbit coupling, and its ions at that structure, its Hartree–Fock orbitals and its dipole in small fields, in PySCF (26 atoms): 1,025 s on 16 vCPUs (AMD EPYC).", "ωB97X-D3(BJ) single points of a neutral and its cation, with the neutral's Hartree–Fock orbitals and G0W0 levels, in PySCF (26 atoms): 221 s on 16 vCPUs (Intel Xeon)."]}